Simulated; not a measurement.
{"material": "amorphous Si₃₀Sn₂₇Ga₂₃In₂₀ oxide", "nominal_atomic_percent": {"Ga": 8.26, "In": 7.18, "O": 64.09, "Si": 10.77, "Sn": 9.69}, "how_its_cells_were_made": "The learned potential PET-MAD-S 1.6 cooled 6 melts of about 103 atoms (starting temperature 3600 to 4100 K) at 79 to 91 K/ps, with its pressure corrected to DFT's, to 45% of their starting temperature, and then to 300 K in a few ps. VASP, in r²SCAN+rVV10 without spin, then relaxed each glass's atoms and volume at 0 K. Springs kept the hot anions from pairing. So fast a quench leaves more disorder than a real glass has, and the composition may really crystallise or unmix.", "cell": "Number 2 of 6. One cell's values scatter about the glass's.", "atoms_in_the_cell": {"Ga": 8, "In": 8, "O": 66, "Si": 11, "Sn": 10}, "structure": {"method": "A learned potential's quench, last relaxed in r²SCAN+rVV10 by our DFT code.", "cubic_cell_side_angstrom": 10.886, "positions_angstrom": {"Ga": [[10.17, 7.28, 2.83], [0.55, 10.33, 1.82], [1.23, 9.52, 4.38], [10.86, 4.78, 1.15], [0.61, 7.72, 10.72], [3.18, 3.04, 9.05], [4.86, 0.91, 6.08], [4.1, 7.48, 4.26]], "In": [[3.62, 7.06, 9.26], [8.02, 4.56, 3.41], [6.48, 9.59, 7.37], [10.33, 2.38, 3.2], [8.17, 3.84, 10.23], [1.66, 5.0, 4.0], [1.82, 2.51, 6.08], [0.63, 5.0, 8.79]], "O": [[4.67, 9.87, 6.33], [2.8, 7.89, 7.39], [1.2, 0.81, 0.52], [1.73, 0.09, 3.19], [0.9, 5.95, 6.86], [7.71, 4.8, 1.14], [8.12, 2.76, 7.43], [7.76, 10.67, 5.98], [0.08, 6.52, 4.34], [5.84, 7.34, 4.63], [3.12, 1.05, 6.74], [3.82, 1.32, 9.71], [5.69, 7.78, 9.28], [2.43, 3.59, 10.6], [8.4, 6.9, 2.52], [3.59, 9.46, 9.24], [1.66, 6.52, 9.82], [0.31, 2.94, 1.27], [9.1, 10.43, 10.65], [5.41, 9.56, 3.22], [8.04, 9.53, 3.57], [10.69, 1.83, 9.63], [3.8, 6.45, 2.81], [8.2, 7.0, 10.66], [4.21, 5.09, 0.62], [6.95, 9.33, 1.1], [7.96, 8.97, 8.73], [4.4, 1.1, 4.17], [3.93, 7.68, 0.44], [1.42, 9.21, 0.56], [9.73, 10.71, 8.16], [6.09, 6.85, 1.39], [6.03, 10.81, 10.05], [10.79, 1.72, 6.95], [8.92, 2.2, 0.39], [1.83, 4.86, 1.91], [9.38, 6.26, 7.87], [10.88, 8.99, 3.08], [3.16, 3.75, 4.94], [5.72, 2.53, 5.71], [3.35, 5.51, 7.86], [10.15, 4.67, 10.27], [8.16, 5.92, 5.2], [9.87, 0.27, 4.76], [2.85, 6.43, 5.22], [9.97, 4.54, 2.78], [10.46, 8.48, 9.44], [10.87, 6.71, 1.23], [8.6, 2.69, 4.4], [6.02, 4.41, 3.38], [1.73, 3.34, 8.01], [1.46, 0.06, 8.61], [3.7, 2.95, 2.13], [3.96, 10.41, 0.99], [10.1, 0.72, 1.84], [6.93, 0.69, 2.22], [1.19, 9.76, 6.12], [5.87, 0.75, 7.78], [4.96, 2.98, 8.49], [6.97, 7.52, 6.92], [3.01, 8.94, 4.02], [5.81, 5.25, 6.25], [0.58, 3.28, 4.66], [9.45, 8.58, 5.6], [7.05, 4.93, 8.83], [6.62, 2.19, 10.15]], "Si": [[10.6, 1.69, 0.42], [2.51, 6.4, 6.79], [6.83, 9.98, 2.61], [5.45, 1.4, 9.24], [6.67, 6.49, 5.68], [9.35, 9.6, 9.3], [3.04, 4.03, 1.14], [0.05, 0.89, 8.35], [4.53, 6.46, 1.41], [7.64, 6.43, 1.16], [8.83, 9.9, 4.93]], "Sn": [[2.8, 9.93, 7.25], [5.31, 9.1, 10.83], [7.62, 6.9, 8.77], [4.72, 3.11, 3.91], [3.71, 10.55, 2.99], [9.92, 6.71, 6.05], [2.53, 10.7, 10.42], [7.59, 0.7, 0.35], [6.37, 3.7, 7.27], [8.92, 1.61, 6.04]]}}, "density": {"method": "The volume that VASP's r²SCAN+rVV10 gave after the learned potential's quench.", "known_error": "It was 4% from the measured density (root mean square) in 45 oxide glasses and dense films.", "g_per_cm3": 5.19}, "thermal_conductivity": {"method": "Calculated by the harmonic theory of Allen and Feldman, in r²SCAN+rVV10 without spin, by our plane-wave PAW DFT code. That relaxed the cell's atoms again at its volume, to 0.003 eV/Å, and found its force constants by perturbation theory, at 500 eV and Γ. They were interpolated to 4×4×4 wavevectors, with the long-ranged forces of the Born charges. A mode's diffusivity sums its couplings to the others by the heat flux, and we gave that sum's delta function a Gaussian's standard deviation of 1.2 meV, which is four spacings of the lower half of the modes. The modes have Bose–Einstein statistics, and the structure is frozen at every temperature. Anharmonicity, the long free paths of sound waves, any electrons' heat and a film's interfaces are left out.", "known_error": "It usually reads low, and it failed its check on films. For about 55 bulk oxide glasses at room temperature, it gave a median 0.8 of the measured value, and 0.65 to 1.1 for eight in ten. About a quarter of those were measured as diffusivities, which we multiplied by our own heat capacities. For 19 oxide and nitride films the median was 0.8 too, but that range was 0.5 to 1.6, and it predicted the changes between one laboratory's films no better than assuming none. In–Zn and In–Ga–Zn oxides read 0.45 to 0.75, and no oxide of Hf or Zr could be checked. Other temperatures are nearly unchecked, and the cold values can be much lower still, as Si₃N₄'s was at 100 K.", "at_300_k_w_per_m_k": 0.721, "along_x_y_and_z_at_300_k_w_per_m_k": [0.713, 0.687, 0.762], "by_temperature_w_per_m_k": {"100 K": 0.412, "150 K": 0.538, "200 K": 0.621, "250 K": 0.679, "300 K": 0.721, "400 K": 0.774, "500 K": 0.805, "600 K": 0.824}}, "dielectric_response": {"method": "Perturbation theory in r²SCAN+rVV10 by our DFT code, on a shifted 2×2×2 mesh, with the ions' part from the harmonic modes at Γ. One soft mode can dominate that part in a cell.", "known_error": "These weren't themselves checked against measurements. In 356 oxide cells both constants were a median 2% above those of a method in VASP, whose static constant erred by about 25% against measured oxides. That one was 1.6 to 1.8 times too high for five of nine films with much La or Zr, and only 0.4 to 0.6 of the four highest measured constants, those of Nb₂O₅, SrTa₂O₆, LaLuO₃ and a bismuth borate.", "electronic_dielectric_constant": 3.51, "static_dielectric_constant": 12.2, "mean_born_charges_e": {"Ga": 2.96, "In": 3.28, "O": -1.92, "Si": 3.37, "Sn": 3.95}}, "run_times": ["r²SCAN+rVV10 relaxation, perturbation theory with a field and Allen–Feldman sums in our DFT code (103 atoms): 655 s on 16 vCPUs (AMD EPYC)."]}